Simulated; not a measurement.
{"subject": "A step of wet etching: the Si–N bond of SiF₃–NHSi(OH)₃, attacked in water by H₃PO₄, with 3 further water molecules", "context": "The cluster is a free molecule that stands for one site of silicon nitride, with no lattice to hold it. The etchant is met in hot phosphoric acid. Clusters and etchants are crossed systematically, so this needn't be a workable etch, and one step's rate isn't a film's etch rate.", "cluster_smiles": "O[Si](O)(O)[NH:2][Si:1](F)(F)F", "etchant_smiles": "[OH:3]P(O)(O)=O", "numbered_atoms": "1 is the centre, 2 leaves it, and 3 or an atom like it attacks. Protons on N, O, S and halogens are free to move, so the names are of the starting forms.", "total_charge": 0, "method": {"search": "A learned potential (OrbMol-v2), with a correction for the solvent that we fitted to DFT, searched at random for the complexes, intermediates and saddles, with protons passing directly or by way of the other molecules. It kept only paths on which the named etchant breaks the named bond, though a water may bind the centre too, and which leave the cluster's other bonds whole. So an attack by another of the molecules, on another bond or on a capping group may be faster. Most of that search ran on a quicker network that we taught to copy the potential, which then refined the lowest. All structures are closed shells, so no path by way of radicals, or of the solid's own electrons and holes, was searched.", "structures_and_vibrations": "B3LYP-D4 in PySCF, in a C-PCM continuum of water with SMD's radii (but at least 2 Å for metals), then converged the lowest candidates, followed each saddle downhill to both its ends by relaxations in short steps, and gave the vibrations, by differences of its forces. Its basis is def2-SVP on H to F, and def2-TZVP on heavier atoms without the main groups' f functions, with diffuse functions on N, chalcogens and halogens. Every structure, vibration and energy here is from DFT or beyond. ", "energies": "Final energies are single points by PySCF, in the def2-TZVPD basis with density fitting, in SMD's continuum of water at 25 °C, with SMD18's radii for Br and I and at least 2 Å for each metal. Elements past Kr have def2's scalar-relativistic core potentials, and there is no other relativity, no spin–orbit coupling and no counterpoise correction. The second continuum is C-PCM, with 1.2 times the van der Waals radii (1.32 Å for H, and at least 2.4 Å for metals) and no surface tensions. The values in a vacuum are on the same structures. There most ions with two or more negative charges don't bind their last electrons, which only the basis holds in. CCSD(T) is a composite estimate of its basis limit in a vacuum, with ωB97M-V's solvation energy added: Hartree–Fock in quadruple zeta, MP2's correlation extrapolated from triple and quadruple zeta (both by PySCF), and Psi4's DLPNO-CCSD(T) less its local MP2 in triple zeta, with its normal cut-offs, but for a tight one on pairs and looser ones on triples. The bases are jun-cc-pV(n+d)Z for H, B to F and Al to Cl, cc-pwCVnZ for the d block, and aug-cc-pwCVnZ less its highest diffuse shell for the heavier p block, with core potentials from Cu on. The d block's outer cores and the heavier p block's d shells are correlated, and other cores are frozen. On 14 small reactions of ours, the local approximation was 0.014 eV (0.6% of their mean size) from canonical CCSD(T) on average, and at most 0.04 eV (3%), and bound every complex a little too weakly.", "charges_and_bond_orders": "Charges, Wiberg's bond orders (both in intrinsic atomic orbitals) and frontier levels are ωB97M-V's in SMD. Atoms are numbered by their lines in that point's own structure, and angles are in degrees.", "free_energies": "A free energy adds to each method's energy the zero-point and thermal terms of a rigid rotor and harmonic oscillator, with Grimme's free-rotor entropy for soft modes, at 1 mol/L. Each state is the lowest arrangement that was found for it, with no symmetry number or entropy of conformers, so values are for one bond. Changes of conformer and of hydrogen bonds, the moves of protons away from an intermediate's centre or within the reactants' and products' complexes, and a metal's uptake of water are all taken to be fast.", "barriers_and_rates": "The barrier is the largest rise in free energy along the path, from the separate reactants, their complex, or any intermediate that is reached before that rise's top. B3LYP-D4, with estimated thermal terms, judges which minima off the path are so reached. But where such a minimum seemed deep enough to raise the barrier, and its way in lay within about 30 kJ/mol of that top, ωB97M-V at 25 °C settles it for all methods. Every method's barrier is along the path that is lowest by ωB97M-V, which needn't be its own lowest. Rates are Eyring's, with no tunnelling or recrossing. The continuum is that of pure water at 25 °C at every temperature, which is a rough stand-in for a hot or concentrated bath, and its own entropy is counted in the energy. Bringing molecules together costs a gas's entropy here, so a barrier from the separate reactants probably grows too fast with temperature, by roughly 15 kJ/mol in 100 K, and these rates give no reliable activation energy."}, "known_errors": "These calculations missed their check against measurements, in every method. On 31 measured rates of molecules in water, ωB97M-V's barriers are 13 kJ/mol (17%) off on average, which is over a hundredfold in rate. It orders 49 of 53 clearly different pairs of molecules' rates rightly, but its differences are about as far off as the measured ones are large. Against 19 etch rates of Si, Ge and their compounds, each taken as one site's barrier, it's 27 kJ/mol (30%) off, and orders only 16 of 21 clear pairs rightly, so it doesn't predict selectivities. Its 22 activation energies are 30 kJ/mol (51%) too low on average. No molecule tested an oxidation, fluoride's attack on Si, or any bond of Si or Ge but Si–O, and nothing tested HfO₂, ZrO₂, a low-k film or any III–V compound but AlN. For Si–N bonds, ωB97M-V's barriers are 38 kJ/mol (40%) too low on average against six etch rates of silicon nitride, and they wrongly make it faster than silica in dilute HF. In our own tests, three new searches in place of the one, with an earlier and less thorough way of following them up, moved 102 barriers by 4 kJ/mol (6%) on average, 13 of them by over 10, and by at most 26. Converging and vibrating the structures again in a triple-zeta basis on every atom moved 21 smaller cases' barriers by 1.2 kJ/mol (1.4%) on average, and by at most 4. The forces leave out the grid's response. Adding it, on a finer grid, moved 34 structures' free energies by 0.3 kJ/mol on average (0.4% of a typical barrier), and by at most 3.", "separate_reactants": {"about": "The zero of every level is the cluster alone at 1 mol/L, and the etchant together with its waters at 1 mol/L, each in the continuum.", "cluster": {"centre": "Si6", "centre's_charge": 2.09, "centre's_neighbours": [{"atoms": "Si6–N5", "group": "NH(Si), which leaves", "length_ang": 1.672, "bond_order": 0.84, "charge": -1.24, "hydrogen_bonds_accepted": 0}, {"atoms": "Si6–F7", "group": "F", "length_ang": 1.592, "bond_order": 0.65, "charge": -0.57, "hydrogen_bonds_accepted": 0, "angle_from_the_leaving_atom": 115}, {"atoms": "Si6–F8", "group": "F", "length_ang": 1.592, "bond_order": 0.65, "charge": -0.57, "hydrogen_bonds_accepted": 0, "angle_from_the_leaving_atom": 114}, {"atoms": "Si6–F9", "group": "F", "length_ang": 1.59, "bond_order": 0.66, "charge": -0.57, "hydrogen_bonds_accepted": 0, "angle_from_the_leaving_atom": 110}], "highest_filled_eV": -10.99, "lowest_empty_eV": 0.519}, "etchant_with_its_waters": {"molecules": "H₃PO₄ + 3 H₂O", "highest_filled_eV": -11.023, "imaginary_modes_counted_as_real_per_cm": ["14i"]}}, "mechanism": "associative: the centre takes a new group, and the bond breaks afterwards", "lowest_path_found": [{"point": "the reactants' complex", "molecules": "Si₂H₄NO₃F₃ + H₃PO₄ + 3 H₂O", "free_energy_at_25_C_kJ_per_mol": {"ωB97M-V": 21.3, "PBE0-D3(BJ)": 16.7, "r²SCAN-D4": 12.5, "LC-ωPBE-D3(BJ)": 23.6, "ωB97M-V in C-PCM": 20.6}, "energy_without_thermal_terms_by_ωB97M-V_kJ_per_mol": -50.4, "centre": "Si6", "centre's_charge": 2.08, "centre's_neighbours": [{"atoms": "Si6–N5", "group": "NH(Si), which leaves", "length_ang": 1.668, "bond_order": 0.85, "charge": -1.24, "hydrogen_bonds_accepted": 0}, {"atoms": "Si6–F7", "group": "F", "length_ang": 1.585, "bond_order": 0.66, "charge": -0.56, "hydrogen_bonds_accepted": 0, "angle_from_the_leaving_atom": 113}, {"atoms": "Si6–F8", "group": "F", "length_ang": 1.596, "bond_order": 0.65, "charge": -0.57, "hydrogen_bonds_accepted": 0, "angle_from_the_leaving_atom": 112}, {"atoms": "Si6–F9", "group": "F", "length_ang": 1.598, "bond_order": 0.64, "charge": -0.56, "hydrogen_bonds_accepted": 1, "angle_from_the_leaving_atom": 115}]}, {"point": "saddle 1", "what": "Between the two ends of its descents, Si6–O14 forms.", "unstable_mode_per_cm": "26i", "that_mode_mostly_changes": ["Si6–O14"], "free_energy_at_25_C_kJ_per_mol": {"ωB97M-V": 23.0, "PBE0-D3(BJ)": 21.6, "r²SCAN-D4": 16.0, "LC-ωPBE-D3(BJ)": 25.5, "ωB97M-V in C-PCM": 19.1}, "energy_without_thermal_terms_by_ωB97M-V_kJ_per_mol": -48.6, "centre": "Si6", "centre's_charge": 2.06, "centre's_neighbours": [{"atoms": "Si6–N5", "group": "NH(Si), which leaves", "length_ang": 1.679, "bond_order": 0.83, "charge": -1.23, "hydrogen_bonds_accepted": 0}, {"atoms": "Si6–F7", "group": "F", "length_ang": 1.592, "bond_order": 0.65, "charge": -0.57, "hydrogen_bonds_accepted": 0, "angle_from_the_leaving_atom": 117}, {"atoms": "Si6–F8", "group": "F", "length_ang": 1.61, "bond_order": 0.62, "charge": -0.59, "hydrogen_bonds_accepted": 0, "angle_from_the_leaving_atom": 105}, {"atoms": "Si6–F9", "group": "F", "length_ang": 1.595, "bond_order": 0.65, "charge": -0.57, "hydrogen_bonds_accepted": 0, "angle_from_the_leaving_atom": 119}, {"atoms": "Si6–O14", "group": "O(P)", "length_ang": 2.619, "bond_order": 0.1, "charge": -1.0, "hydrogen_bonds_accepted": 2, "angle_from_the_leaving_atom": 82}]}, {"point": "intermediate 1", "what": "an adduct", "molecules": "Si₂H₇PNO₇F₃ + 3 H₂O", "free_energy_at_25_C_kJ_per_mol": {"ωB97M-V": 2.0, "PBE0-D3(BJ)": -1.5, "r²SCAN-D4": -5.4, "LC-ωPBE-D3(BJ)": -1.2, "ωB97M-V in C-PCM": 4.0}, "energy_without_thermal_terms_by_ωB97M-V_kJ_per_mol": -71.9, "centre": "Si6", "centre's_charge": 1.98, "centre's_neighbours": [{"atoms": "Si6–N5", "group": "NH(Si), which leaves", "length_ang": 1.714, "bond_order": 0.78, "charge": -1.22, "hydrogen_bonds_accepted": 0}, {"atoms": "Si6–F7", "group": "F", "length_ang": 1.645, "bond_order": 0.57, "charge": -0.58, "hydrogen_bonds_accepted": 1, "angle_from_the_leaving_atom": 123}, {"atoms": "Si6–F8", "group": "F", "length_ang": 1.678, "bond_order": 0.54, "charge": -0.64, "hydrogen_bonds_accepted": 0, "angle_from_the_leaving_atom": 93}, {"atoms": "Si6–F9", "group": "F", "length_ang": 1.633, "bond_order": 0.6, "charge": -0.59, "hydrogen_bonds_accepted": 0, "angle_from_the_leaving_atom": 124}, {"atoms": "Si6–O14", "group": "O(P)", "length_ang": 1.833, "bond_order": 0.44, "charge": -0.97, "hydrogen_bonds_accepted": 0, "angle_from_the_leaving_atom": 89}]}, {"point": "saddle 2", "what": "Between the two ends of its descents, H27 moves from O16 to N5.", "unstable_mode_per_cm": "970i", "that_mode_mostly_changes": ["N5–H27", "O16–H27"], "free_energy_at_25_C_kJ_per_mol": {"ωB97M-V": 32.6, "PBE0-D3(BJ)": 23.8, "r²SCAN-D4": 20.4, "LC-ωPBE-D3(BJ)": 24.7, "ωB97M-V in C-PCM": 41.3}, "energy_without_thermal_terms_by_ωB97M-V_kJ_per_mol": -39.6, "centre": "Si6", "centre's_charge": 2.0, "centre's_neighbours": [{"atoms": "Si6–N5", "group": "NH(Si), which leaves", "length_ang": 1.796, "bond_order": 0.62, "charge": -1.1, "hydrogen_bonds_accepted": 1}, {"atoms": "Si6–F7", "group": "F", "length_ang": 1.68, "bond_order": 0.54, "charge": -0.64, "hydrogen_bonds_accepted": 0, "angle_from_the_leaving_atom": 90}, {"atoms": "Si6–F8", "group": "F", "length_ang": 1.626, "bond_order": 0.61, "charge": -0.59, "hydrogen_bonds_accepted": 0, "angle_from_the_leaving_atom": 122}, {"atoms": "Si6–F9", "group": "F", "length_ang": 1.626, "bond_order": 0.61, "charge": -0.59, "hydrogen_bonds_accepted": 0, "angle_from_the_leaving_atom": 121}, {"atoms": "Si6–O14", "group": "O(P)", "length_ang": 1.76, "bond_order": 0.51, "charge": -0.99, "hydrogen_bonds_accepted": 0, "angle_from_the_leaving_atom": 87}], "other_changing_bonds": [{"atoms": "N5–H27", "length_ang": 1.319, "bond_order": 0.4}, {"atoms": "O16–H27", "length_ang": 1.212, "bond_order": 0.43}]}, {"point": "intermediate 2", "what": "an adduct", "molecules": "Si₂H₇PNO₇F₃ + 3 H₂O", "free_energy_at_25_C_kJ_per_mol": {"ωB97M-V": -13.9, "PBE0-D3(BJ)": -18.5, "r²SCAN-D4": -24.5, "LC-ωPBE-D3(BJ)": -18.4, "ωB97M-V in C-PCM": -12.0}, "energy_without_thermal_terms_by_ωB97M-V_kJ_per_mol": -95.5, "centre": "Si6", "centre's_charge": 2.04, "centre's_neighbours": [{"atoms": "Si6–N5", "group": "NH₂(Si), which leaves", "length_ang": 1.963, "bond_order": 0.45, "charge": -0.97, "hydrogen_bonds_accepted": 0}, {"atoms": "Si6–F7", "group": "F", "length_ang": 1.619, "bond_order": 0.61, "charge": -0.59, "hydrogen_bonds_accepted": 0, "angle_from_the_leaving_atom": 88}, {"atoms": "Si6–F8", "group": "F", "length_ang": 1.622, "bond_order": 0.61, "charge": -0.59, "hydrogen_bonds_accepted": 0, "angle_from_the_leaving_atom": 87}, {"atoms": "Si6–F9", "group": "F", "length_ang": 1.657, "bond_order": 0.57, "charge": -0.62, "hydrogen_bonds_accepted": 0, "angle_from_the_leaving_atom": 179}, {"atoms": "Si6–O14", "group": "O(P)", "length_ang": 1.653, "bond_order": 0.63, "charge": -0.98, "hydrogen_bonds_accepted": 0, "angle_from_the_leaving_atom": 86}]}, {"point": "saddle 3", "what": "Between the two ends of its descents, Si6–O17 forms.", "unstable_mode_per_cm": "79i", "that_mode_mostly_changes": ["Si6–O17"], "free_energy_at_25_C_kJ_per_mol": {"ωB97M-V": 6.3, "PBE0-D3(BJ)": 8.9, "r²SCAN-D4": 1.7, "LC-ωPBE-D3(BJ)": 5.8, "ωB97M-V in C-PCM": 7.0}, "energy_without_thermal_terms_by_ωB97M-V_kJ_per_mol": -73.8, "centre": "Si6", "centre's_charge": 2.01, "centre's_neighbours": [{"atoms": "Si6–N5", "group": "NH₂(Si), which leaves", "length_ang": 1.924, "bond_order": 0.47, "charge": -0.97, "hydrogen_bonds_accepted": 0}, {"atoms": "Si6–F7", "group": "F", "length_ang": 1.616, "bond_order": 0.61, "charge": -0.59, "hydrogen_bonds_accepted": 0, "angle_from_the_leaving_atom": 94}, {"atoms": "Si6–F8", "group": "F", "length_ang": 1.663, "bond_order": 0.57, "charge": -0.6, "hydrogen_bonds_accepted": 1, "angle_from_the_leaving_atom": 169}, {"atoms": "Si6–F9", "group": "F", "length_ang": 1.633, "bond_order": 0.6, "charge": -0.59, "hydrogen_bonds_accepted": 0, "angle_from_the_leaving_atom": 86}, {"atoms": "Si6–O14", "group": "O(P)", "length_ang": 1.681, "bond_order": 0.6, "charge": -0.98, "hydrogen_bonds_accepted": 0, "angle_from_the_leaving_atom": 86}, {"atoms": "Si6–O17", "group": "OH₂", "length_ang": 3.038, "bond_order": 0.04, "charge": -0.8, "hydrogen_bonds_accepted": 1, "angle_from_the_leaving_atom": 68}]}, {"point": "intermediate 3", "what": "an adduct", "molecules": "Si₂H₉PNO₈F₃ + 2 H₂O", "free_energy_at_25_C_kJ_per_mol": {"ωB97M-V": -29.8, "PBE0-D3(BJ)": -25.6, "r²SCAN-D4": -36.2, "LC-ωPBE-D3(BJ)": -33.9, "ωB97M-V in C-PCM": -22.1}, "energy_without_thermal_terms_by_ωB97M-V_kJ_per_mol": -122.4, "centre": "Si6", "centre's_charge": 1.94, "centre's_neighbours": [{"atoms": "Si6–N5", "group": "NH₂(Si), which leaves", "length_ang": 1.944, "bond_order": 0.45, "charge": -0.97, "hydrogen_bonds_accepted": 0}, {"atoms": "Si6–F7", "group": "F", "length_ang": 1.692, "bond_order": 0.52, "charge": -0.6, "hydrogen_bonds_accepted": 1, "angle_from_the_leaving_atom": 178}, {"atoms": "Si6–F8", "group": "F", "length_ang": 1.686, "bond_order": 0.52, "charge": -0.6, "hydrogen_bonds_accepted": 1, "angle_from_the_leaving_atom": 90}, {"atoms": "Si6–F9", "group": "F", "length_ang": 1.67, "bond_order": 0.54, "charge": -0.63, "hydrogen_bonds_accepted": 0, "angle_from_the_leaving_atom": 88}, {"atoms": "Si6–O14", "group": "O(P)", "length_ang": 1.76, "bond_order": 0.51, "charge": -0.98, "hydrogen_bonds_accepted": 0, "angle_from_the_leaving_atom": 88}, {"atoms": "Si6–O17", "group": "OH₂", "length_ang": 1.847, "bond_order": 0.43, "charge": -0.7, "hydrogen_bonds_accepted": 0, "angle_from_the_leaving_atom": 87}]}, {"point": "saddle 4", "what": "Between the two ends of its descents, H23 moves from O17 to O16.", "unstable_mode_per_cm": "526i", "that_mode_mostly_changes": ["O17–H23", "O16–H23"], "free_energy_at_25_C_kJ_per_mol": {"ωB97M-V": -19.8, "PBE0-D3(BJ)": -21.2, "r²SCAN-D4": -32.4, "LC-ωPBE-D3(BJ)": -27.3, "ωB97M-V in C-PCM": -17.5}, "energy_without_thermal_terms_by_ωB97M-V_kJ_per_mol": -101.4, "centre": "Si6", "centre's_charge": 1.94, "centre's_neighbours": [{"atoms": "Si6–N5", "group": "NH₂(Si), which leaves", "length_ang": 1.986, "bond_order": 0.42, "charge": -0.97, "hydrogen_bonds_accepted": 0}, {"atoms": "Si6–F7", "group": "F", "length_ang": 1.692, "bond_order": 0.52, "charge": -0.6, "hydrogen_bonds_accepted": 1, "angle_from_the_leaving_atom": 180}, {"atoms": "Si6–F8", "group": "F", "length_ang": 1.676, "bond_order": 0.54, "charge": -0.63, "hydrogen_bonds_accepted": 0, "angle_from_the_leaving_atom": 88}, {"atoms": "Si6–F9", "group": "F", "length_ang": 1.679, "bond_order": 0.53, "charge": -0.63, "hydrogen_bonds_accepted": 0, "angle_from_the_leaving_atom": 88}, {"atoms": "Si6–O14", "group": "O(P)", "length_ang": 1.753, "bond_order": 0.5, "charge": -0.98, "hydrogen_bonds_accepted": 0, "angle_from_the_leaving_atom": 86}, {"atoms": "Si6–O17", "group": "OH", "length_ang": 1.819, "bond_order": 0.47, "charge": -0.77, "hydrogen_bonds_accepted": 2, "angle_from_the_leaving_atom": 89}], "other_changing_bonds": [{"atoms": "O16–H23", "length_ang": 1.186, "bond_order": 0.44}, {"atoms": "O17–H23", "length_ang": 1.235, "bond_order": 0.39}]}, {"point": "intermediate 4", "what": "an adduct", "molecules": "Si₂H₉PNO₈F₃ + 2 H₂O", "free_energy_at_25_C_kJ_per_mol": {"ωB97M-V": -20.3, "PBE0-D3(BJ)": -20.8, "r²SCAN-D4": -31.1, "LC-ωPBE-D3(BJ)": -26.3, "ωB97M-V in C-PCM": -25.3}, "energy_without_thermal_terms_by_ωB97M-V_kJ_per_mol": -103.6, "centre": "Si6", "centre's_charge": 1.93, "centre's_neighbours": [{"atoms": "Si6–N5", "group": "NH₂(Si), which leaves", "length_ang": 2.004, "bond_order": 0.41, "charge": -0.97, "hydrogen_bonds_accepted": 0}, {"atoms": "Si6–F7", "group": "F", "length_ang": 1.7, "bond_order": 0.51, "charge": -0.6, "hydrogen_bonds_accepted": 1, "angle_from_the_leaving_atom": 177}, {"atoms": "Si6–F8", "group": "F", "length_ang": 1.686, "bond_order": 0.53, "charge": -0.64, "hydrogen_bonds_accepted": 0, "angle_from_the_leaving_atom": 87}, {"atoms": "Si6–F9", "group": "F", "length_ang": 1.681, "bond_order": 0.53, "charge": -0.64, "hydrogen_bonds_accepted": 0, "angle_from_the_leaving_atom": 89}, {"atoms": "Si6–O14", "group": "O(P)", "length_ang": 1.788, "bond_order": 0.46, "charge": -0.96, "hydrogen_bonds_accepted": 0, "angle_from_the_leaving_atom": 85}, {"atoms": "Si6–O17", "group": "OH", "length_ang": 1.756, "bond_order": 0.55, "charge": -0.85, "hydrogen_bonds_accepted": 2, "angle_from_the_leaving_atom": 90}], "imaginary_modes_counted_as_real_per_cm": ["31i"]}, {"point": "saddle 5", "what": "Between the two ends of its descents, Si6–N5 breaks.", "unstable_mode_per_cm": "61i", "that_mode_mostly_changes": ["N5–Si6"], "free_energy_at_25_C_kJ_per_mol": {"ωB97M-V": 4.5, "PBE0-D3(BJ)": 4.7, "r²SCAN-D4": -4.8, "LC-ωPBE-D3(BJ)": 3.5, "ωB97M-V in C-PCM": 0.1}, "energy_without_thermal_terms_by_ωB97M-V_kJ_per_mol": -70.7, "centre": "Si6", "centre's_charge": 2.01, "centre's_neighbours": [{"atoms": "Si6–N5", "group": "NH₂(Si), which leaves", "length_ang": 3.132, "bond_order": 0.05, "charge": -1.05, "hydrogen_bonds_accepted": 0}, {"atoms": "Si6–F7", "group": "F", "length_ang": 1.637, "bond_order": 0.58, "charge": -0.59, "hydrogen_bonds_accepted": 1, "angle_from_the_leaving_atom": 173}, {"atoms": "Si6–F8", "group": "F", "length_ang": 1.637, "bond_order": 0.6, "charge": -0.6, "hydrogen_bonds_accepted": 0, "angle_from_the_leaving_atom": 71}, {"atoms": "Si6–F9", "group": "F", "length_ang": 1.673, "bond_order": 0.56, "charge": -0.62, "hydrogen_bonds_accepted": 0, "angle_from_the_leaving_atom": 90}, {"atoms": "Si6–O14", "group": "O(P)", "length_ang": 1.762, "bond_order": 0.5, "charge": -0.96, "hydrogen_bonds_accepted": 0, "angle_from_the_leaving_atom": 79}, {"atoms": "Si6–O17", "group": "OH", "length_ang": 1.69, "bond_order": 0.66, "charge": -0.85, "hydrogen_bonds_accepted": 2, "angle_from_the_leaving_atom": 76}]}, {"point": "the products' complex", "molecules": "SiH₃PO₅F₃⁻ + SiH₆NO₃⁺ + 2 H₂O", "free_energy_at_25_C_kJ_per_mol": {"ωB97M-V": -40.8, "PBE0-D3(BJ)": -39.9, "r²SCAN-D4": -51.6, "LC-ωPBE-D3(BJ)": -40.7, "ωB97M-V in C-PCM": -41.9}, "energy_without_thermal_terms_by_ωB97M-V_kJ_per_mol": -121.8, "centre": "Si6", "centre's_charge": 2.01, "centre's_neighbours": [{"atoms": "Si6–N5", "group": "NH₃(Si), which leaves", "length_ang": 4.282, "bond_order": 0, "charge": -0.81, "hydrogen_bonds_accepted": 0}, {"atoms": "Si6–F7", "group": "F", "length_ang": 1.623, "bond_order": 0.61, "charge": -0.59, "hydrogen_bonds_accepted": 0}, {"atoms": "Si6–F8", "group": "F", "length_ang": 1.636, "bond_order": 0.58, "charge": -0.59, "hydrogen_bonds_accepted": 0}, {"atoms": "Si6–F9", "group": "F", "length_ang": 1.708, "bond_order": 0.51, "charge": -0.62, "hydrogen_bonds_accepted": 1}, {"atoms": "Si6–O14", "group": "O(P)", "length_ang": 1.769, "bond_order": 0.52, "charge": -0.97, "hydrogen_bonds_accepted": 0}, {"atoms": "Si6–O17", "group": "OH", "length_ang": 1.659, "bond_order": 0.71, "charge": -0.88, "hydrogen_bonds_accepted": 1}]}], "barrier": {"at_25_C_kJ_per_mol": {"ωB97M-V": 34.3, "PBE0-D3(BJ)": 30.3, "r²SCAN-D4": 31.3, "LC-ωPBE-D3(BJ)": 37.4, "ωB97M-V in C-PCM": 41.3}, "range_over_the_methods_kJ_per_mol": 11.0, "that_range_as_percent_of_ωB97M-V's_barrier": 32, "by_ωB97M-V_it_runs": "from intermediate 3 to saddle 5", "its_parts_by_ωB97M-V_kJ_per_mol": {"energy_in_a_vacuum": 17.4, "the_continuum": 34.3, "zero_point_energy": -12.5, "thermal_enthalpy": 1.8, "minus_T_times_entropy": -6.6}, "the_same_rise_by_the_structures'_B3LYP-D4_kJ_per_mol": 31.3}, "rates": [{"celsius": 25, "barrier_by_ωB97M-V_kJ_per_mol": 34.3, "log10_of_the_rate_per_second_with_1_mol_per_L_of_etchant": {"ωB97M-V": 6.8, "PBE0-D3(BJ)": 7.5, "r²SCAN-D4": 7.3, "LC-ωPBE-D3(BJ)": 6.2, "ωB97M-V in C-PCM": 5.6}}, {"celsius": 80, "barrier_by_ωB97M-V_kJ_per_mol": 45.3, "log10_of_the_rate_per_second_with_1_mol_per_L_of_etchant": {"ωB97M-V": 6.2, "PBE0-D3(BJ)": 7.5, "r²SCAN-D4": 8.0, "LC-ωPBE-D3(BJ)": 7.3, "ωB97M-V in C-PCM": 4.9}}, {"celsius": 160, "barrier_by_ωB97M-V_kJ_per_mol": 63.8, "log10_of_the_rate_per_second_with_1_mol_per_L_of_etchant": {"ωB97M-V": 5.3, "PBE0-D3(BJ)": 6.3, "r²SCAN-D4": 6.7, "LC-ωPBE-D3(BJ)": 6.2, "ωB97M-V in C-PCM": 4.2}}], "another_path": {"mechanism": "associative: the centre takes a new group, and the bond breaks afterwards", "points": ["the reactants' complex", "saddle 1", "intermediate 1", "saddle 2", "intermediate 2", {"point": "held point 1", "what": "No lower saddle was found for this part, in which Si6–N5 breaks. In its place this is the structure relaxed with N5–Si6 held apart, from which DFT falls to the bonded side when it's let go.", "force_left_on_that_bond_eV_per_ang": 0.08, "free_energy_at_25_C_kJ_per_mol": {"ωB97M-V": 16.8, "PBE0-D3(BJ)": 9.9, "r²SCAN-D4": 2.1, "LC-ωPBE-D3(BJ)": 19.0, "ωB97M-V in C-PCM": 19.3}, "energy_without_thermal_terms_by_ωB97M-V_kJ_per_mol": -58.0, "centre": "Si6", "centre's_charge": 2.14, "centre's_neighbours": [{"atoms": "Si6–N5", "group": "NH₂(Si), which leaves", "length_ang": 3.417, "bond_order": 0, "charge": -1.06, "hydrogen_bonds_accepted": 0}, {"atoms": "Si6–F7", "group": "F", "length_ang": 1.587, "bond_order": 0.66, "charge": -0.57, "hydrogen_bonds_accepted": 0, "angle_from_the_leaving_atom": 170}, {"atoms": "Si6–F8", "group": "F", "length_ang": 1.578, "bond_order": 0.67, "charge": -0.56, "hydrogen_bonds_accepted": 0, "angle_from_the_leaving_atom": 69}, {"atoms": "Si6–F9", "group": "F", "length_ang": 1.579, "bond_order": 0.67, "charge": -0.56, "hydrogen_bonds_accepted": 0, "angle_from_the_leaving_atom": 69}, {"atoms": "Si6–O14", "group": "O(P)", "length_ang": 1.598, "bond_order": 0.76, "charge": -0.98, "hydrogen_bonds_accepted": 0, "angle_from_the_leaving_atom": 79}]}, "the products' complex"], "barrier_at_25_C_kJ_per_mol": {"ωB97M-V": 46.6, "PBE0-D3(BJ)": 35.5, "r²SCAN-D4": 38.3, "LC-ωPBE-D3(BJ)": 52.9, "ωB97M-V in C-PCM": 41.4}}, "net_reaction": {"about": "That bond's reaction with the neutral reagent, between separate molecules in the continuum with no explicit water, each at 1 mol/L but for water, which is pure. Against eight measured equilibria, ωB97M-V's net reactions are 28 kJ/mol (109%) too favourable for the four in which HF replaces a borate's OH, and 6 (47%) off on average for the rest.", "smiles": "O=P(O)(O)O + O[Si](O)(O)N[Si](F)(F)F >> N[Si](O)(O)O + O=P(O)(O)O[Si](F)(F)F", "free_energy_at_25_C_kJ_per_mol": {"ωB97M-V": -6.9, "PBE0-D3(BJ)": -5.9, "r²SCAN-D4": -9.3, "LC-ωPBE-D3(BJ)": -5.2, "CCSD(T)": -9.8, "ωB97M-V in C-PCM": -9.8}, "energy_without_thermal_terms_by_ωB97M-V_kJ_per_mol": -4.9}, "other_saddles_or_held_points": {"about": "These are the structures' own B3LYP-D4 energies, with no thermal terms, above the reactants' complex. None is on the paths above.", "list": [{"between": ["the products' complex", "intermediate 3"], "is_a_saddle": true, "energy_kJ_per_mol": -3.0, "changing_bonds_ang": ["N–Si 3.11", "O–H 1.05", "O–H 1.46"]}, {"between": ["an adduct", "an adduct"], "is_a_saddle": true, "energy_kJ_per_mol": 0.3, "changing_bonds_ang": ["Si–O 2.72"]}, {"between": ["an adduct", "an adduct"], "is_a_saddle": true, "energy_kJ_per_mol": 7.7, "changing_bonds_ang": ["N–H 1.33", "O–H 1.19"]}, {"between": ["the reactants' complex", "an adduct"], "is_a_saddle": true, "energy_kJ_per_mol": 20.2, "changing_bonds_ang": ["Si–O 2.64"]}, {"between": ["an adduct", "an adduct"], "is_a_saddle": true, "energy_kJ_per_mol": 51.4, "changing_bonds_ang": ["O–H 4.27"]}]}, "starts_in_the_search": 9407, "doubts": ["Some of these results are doubtful; see the notes after them."], "series": ["SiF₃ bound to N, in which what changes is the group that leaves", "MF₃–NHM(OH)₃, in which what changes is the element M", "SiF₃–NHSi(OH)₃ with each etchant"], "structures_ang": {"the separate cluster": ["O -2.214 -0.856 0.028", "Si -0.691 -0.526 0.511", "O -0.773 -0.375 2.138", "O 0.440 -1.610 0.039", "N -0.177 0.887 -0.328", "Si 1.222 1.124 -1.213", "F 1.352 0.213 -2.513", "F 2.561 0.841 -0.400", "F 1.304 2.630 -1.719", "H -2.801 -1.369 0.605", "H 0.039 -0.198 2.639", "H 0.555 -2.449 0.509", "H -0.816 1.686 -0.296"], "the reactants' complex": ["O 2.020 0.368 -1.898", "Si 0.477 0.702 -2.260", "O 0.335 1.216 -3.805", "O -0.497 -0.602 -2.009", "N -0.125 2.025 -1.323", "Si 0.345 2.751 0.103", "F 1.716 2.185 0.662", "F 0.552 4.325 -0.062", "F -0.729 2.663 1.282", "O -2.027 -0.470 0.166", "P -1.120 -1.052 1.323", "O -2.009 -0.967 2.600", "O -1.011 -2.608 1.102", "O 0.198 -0.366 1.409", "O -2.105 1.406 3.611", "O 2.346 -1.322 0.138", "O 0.517 -2.920 -1.049", "H 2.234 -0.244 -1.142", "H 0.382 0.564 -4.521", "H -0.105 -1.496 -1.824", "H -0.966 2.449 -1.731", "H -1.552 -0.453 -0.715", "H -2.049 -0.041 3.030", "H -0.461 -2.853 0.297", "H -1.592 1.483 4.432", "H -1.640 1.972 2.971", "H 3.155 -1.401 0.664", "H 1.633 -0.982 0.741", "H 1.371 -2.576 -0.691", "H 0.709 -3.755 -1.503"], "saddle 1": ["O 1.022 1.228 -4.143", "Si 0.451 0.751 -2.691", "O -0.905 -0.136 -3.023", "O 1.598 -0.130 -1.934", "N -0.051 2.109 -1.763", "Si -0.119 2.528 -0.138", "F 1.147 2.171 0.759", "F -0.112 4.137 -0.131", "F -1.450 2.237 0.691", "O -0.993 -2.468 0.099", "P -1.361 -0.951 0.233", "O -2.407 -0.683 -0.904", "O -2.200 -0.737 1.527", "O -0.145 -0.076 0.141", "O 1.491 -0.591 2.287", "O 1.040 -3.185 1.518", "O -0.858 -0.123 3.614", "H 1.860 1.712 -4.193", "H -0.827 -0.900 -3.618", "H 1.307 -0.402 -1.039", "H -0.320 2.901 -2.356", "H -0.180 -2.777 0.643", "H -1.967 -0.504 -1.785", "H -1.677 -0.473 2.377", "H 2.336 -0.126 2.385", "H 1.077 -0.254 1.460", "H 1.368 -2.317 1.858", "H 1.762 -3.541 0.977", "H 0.073 -0.215 3.297", "H -0.960 0.813 3.850"], "intermediate 1": ["O 0.964 0.879 -4.253", "Si 0.403 0.495 -2.765", "O -1.117 -0.129 -3.014", "O 1.405 -0.655 -2.162", "N 0.258 1.887 -1.788", "Si -0.130 2.096 -0.132", "F 0.986 1.942 1.068", "F 0.129 3.754 -0.175", "F -1.652 2.319 0.417", "O -0.955 -2.125 0.117", "P -1.530 -0.695 0.228", "O -2.624 -0.523 -0.871", "O -2.297 -0.482 1.545", "O -0.379 0.286 0.015", "O 1.517 -0.317 2.606", "O 1.356 -2.498 1.009", "O -0.965 -0.683 3.655", "H 1.902 1.097 -4.362", "H -1.191 -0.913 -3.583", "H 1.300 -0.886 -1.225", "H 0.465 2.759 -2.275", "H 0.025 -2.288 0.464", "H -2.210 -0.377 -1.774", "H -1.752 -0.561 2.447", "H 2.286 -0.171 3.178", "H 1.426 0.492 2.065", "H 1.534 -1.707 1.581", "H 2.046 -2.497 0.327", "H -0.024 -0.529 3.377", "H -1.175 0.028 4.282"], "saddle 2": ["O 0.499 -0.233 -3.407", "Si 0.435 0.579 -1.996", "O -1.093 0.760 -1.437", "O 1.095 2.050 -2.211", "N 1.369 -0.471 -0.918", "Si 2.294 0.222 0.456", "F 3.545 -0.863 0.174", "F 3.309 1.480 0.276", "F 2.108 -0.362 1.963", "O -0.283 1.242 2.900", "P 0.005 2.116 1.618", "O 0.475 3.454 2.041", "O -1.351 2.199 0.800", "O 0.944 1.330 0.676", "O -0.866 -1.341 2.589", "O -0.246 -2.133 0.102", "O -2.506 -1.532 -1.258", "H 0.057 0.123 -4.193", "H -1.684 -0.038 -1.397", "H 1.069 2.695 -1.487", "H 1.967 -1.099 -1.466", "H -0.525 0.283 2.751", "H -1.106 -2.069 -0.391", "H -1.347 1.659 -0.040", "H -1.801 -1.524 2.783", "H -0.367 -1.841 3.257", "H 0.518 -1.323 -0.378", "H -0.461 -1.867 1.041", "H -3.335 -1.519 -0.752", "H -2.717 -1.977 -2.095"], "intermediate 2": ["O 1.084 1.638 0.973", "Si -0.058 2.190 -0.051", "O 0.210 1.844 -1.603", "O -0.294 3.783 0.174", "N -1.652 1.517 0.457", "Si -2.133 -0.300 -0.108", "F -2.593 0.335 -1.524", "F -3.200 -0.310 1.114", "F -2.561 -1.831 -0.574", "O 1.882 -0.948 0.416", "P 0.583 -1.652 0.645", "O 0.265 -1.968 2.137", "O 0.431 -3.025 -0.062", "O -0.542 -0.684 0.130", "O 0.589 -2.742 -2.594", "O 0.216 0.287 3.418", "O 1.751 -0.248 -2.255", "H 1.527 0.778 0.761", "H 0.774 1.072 -1.884", "H 0.411 4.415 -0.037", "H -2.407 2.154 0.174", "H -1.687 1.530 1.486", "H 0.265 -1.130 2.724", "H 0.480 -2.972 -1.095", "H -0.294 -2.670 -2.991", "H 0.980 -1.836 -2.652", "H 0.828 0.369 4.166", "H 0.548 0.913 2.742", "H 2.557 -0.023 -2.745", "H 2.040 -0.487 -1.343"], "saddle 3": ["O 2.497 1.300 -0.006", "Si 2.768 -0.193 0.583", "O 2.956 -1.346 -0.534", "O 4.055 -0.154 1.572", "N 1.428 -0.588 1.718", "Si -0.174 -1.442 1.081", "F 0.525 -2.893 0.947", "F -1.692 -1.911 0.589", "F -0.734 -1.285 2.608", "O -1.389 -1.057 -2.366", "P -0.023 -0.467 -1.888", "O 1.123 -1.153 -2.531", "O 0.010 1.078 -2.163", "O 0.052 -0.550 -0.325", "O -3.355 -0.136 -0.907", "O -1.847 2.170 -0.712", "O -0.614 1.495 1.721", "H 1.803 1.476 -0.661", "H 2.373 -1.354 -1.336", "H 4.947 -0.030 1.212", "H 1.778 -1.108 2.533", "H -2.211 -0.709 -1.890", "H -1.052 1.814 0.904", "H -0.698 1.601 -1.653", "H -4.284 -0.250 -1.164", "H -3.218 -0.695 -0.121", "H -2.558 1.490 -0.774", "H 1.072 0.305 2.099", "H -2.251 3.020 -0.946", "H -1.289 1.571 2.411"], "intermediate 3": ["O -1.455 2.306 -0.591", "Si -0.356 2.207 0.578", "O 1.215 2.166 0.157", "O -0.559 3.558 1.469", "N -0.724 0.783 1.620", "Si -0.345 -1.049 1.093", "F 0.036 -2.640 0.662", "F -1.943 -1.222 0.584", "F -0.701 -1.507 2.658", "O -0.066 -2.451 -1.983", "P 0.474 -0.960 -1.905", "O 1.905 -0.823 -2.279", "O -0.427 -0.165 -2.912", "O 0.164 -0.438 -0.478", "O -2.716 0.175 -1.647", "O 3.316 -0.561 0.024", "O 1.389 -0.755 1.656", "H -1.929 1.534 -0.992", "H 1.554 1.367 -0.275", "H 0.148 3.845 2.067", "H -0.252 0.920 2.523", "H -0.042 -2.902 -1.110", "H 2.186 -0.708 0.989", "H -1.371 -0.054 -2.590", "H -3.624 0.198 -1.986", "H -2.699 -0.455 -0.897", "H 2.916 -0.676 -0.876", "H -1.724 0.809 1.859", "H 3.961 -1.279 0.121", "H 1.668 -1.226 2.459"], "saddle 4": ["O -1.832 2.218 -0.596", "Si -1.186 2.208 0.909", "O 0.398 2.539 0.950", "O -2.053 3.305 1.742", "N -1.390 0.579 1.615", "Si -0.298 -0.955 0.984", "F 0.640 -2.255 0.441", "F -1.719 -1.701 0.502", "F -0.411 -1.584 2.537", "O -0.586 -1.263 -2.751", "P 0.216 -0.126 -2.021", "O 1.689 -0.222 -2.261", "O -0.389 1.200 -2.620", "O -0.162 -0.087 -0.532", "O 0.077 -3.619 -1.876", "O 3.050 -0.073 -0.067", "O 1.197 -0.049 1.488", "H -2.565 2.822 -0.797", "H 0.970 1.760 1.126", "H -1.777 3.580 2.630", "H -1.256 0.636 2.633", "H -0.317 -2.208 -2.490", "H 2.171 -0.091 0.730", "H -1.000 1.659 -1.981", "H 0.345 -3.324 -0.980", "H 0.882 -3.985 -2.276", "H 2.595 -0.133 -0.976", "H -2.366 0.276 1.508", "H 3.587 -0.877 0.034", "H 1.489 -0.231 2.395"], "intermediate 4": ["O -1.646 2.342 -0.600", "Si -1.130 2.220 0.953", "O 0.465 2.441 1.083", "O -2.006 3.326 1.764", "N -1.462 0.578 1.578", "Si -0.293 -0.964 1.056", "F 0.637 -2.288 0.535", "F -1.697 -1.708 0.491", "F -0.516 -1.601 2.597", "O -0.538 -1.317 -2.743", "P 0.165 -0.160 -1.993", "O 1.681 -0.249 -2.270", "O -0.409 1.152 -2.614", "O -0.118 -0.119 -0.509", "O 0.060 -3.595 -1.785", "O 3.099 0.098 -0.241", "O 1.124 -0.065 1.572", "H -2.481 2.796 -0.799", "H 0.944 1.589 1.283", "H -1.865 3.475 2.711", "H -1.454 0.600 2.606", "H -0.283 -2.271 -2.428", "H 2.437 -0.002 0.500", "H -0.925 1.694 -1.944", "H 0.322 -3.300 -0.885", "H 0.859 -3.988 -2.172", "H 2.318 -0.095 -1.436", "H -2.421 0.299 1.337", "H 3.735 -0.625 -0.128", "H 1.397 -0.263 2.480"], "saddle 5": ["O -1.803 2.245 -0.539", "Si -1.271 2.387 1.030", "O 0.358 2.352 1.139", "O -1.776 3.899 1.429", "N -1.879 1.057 1.891", "Si -0.130 -1.400 1.046", "F 0.688 -2.672 0.419", "F -1.709 -1.739 0.781", "F -0.275 -2.035 2.587", "O -0.475 -1.414 -2.811", "P 0.146 -0.308 -1.925", "O 1.670 -0.302 -2.186", "O -0.491 1.023 -2.403", "O -0.152 -0.466 -0.448", "O 0.331 -3.750 -2.204", "O 3.063 0.257 -0.158", "O 0.991 -0.265 1.605", "H -2.284 2.996 -0.923", "H 0.724 1.447 1.282", "H -1.594 4.233 2.321", "H -1.598 0.914 2.860", "H -0.135 -2.375 -2.627", "H 2.430 0.060 0.572", "H -1.021 1.527 -1.694", "H 0.562 -3.624 -1.264", "H 1.162 -3.997 -2.641", "H 2.282 -0.053 -1.375", "H -2.838 0.749 1.745", "H 3.796 -0.369 -0.046", "H 1.230 -0.376 2.539"], "the products' complex": ["O -0.152 -0.277 -2.947", "Si 1.245 -0.529 -2.199", "O 2.402 -0.590 -3.335", "O 1.594 0.466 -0.976", "N 1.209 -2.210 -1.472", "Si -1.383 -0.663 1.565", "F -2.850 -1.159 2.048", "F -0.889 -1.148 0.083", "F -0.679 -2.077 2.213", "O -2.067 1.039 -1.721", "P -1.875 1.662 -0.384", "O -0.409 2.245 -0.299", "O -2.885 2.853 -0.105", "O -2.123 0.773 0.845", "O 1.937 -2.354 1.228", "O 0.276 2.868 2.072", "O -0.461 0.301 2.552", "H -0.904 0.203 -2.488", "H 3.336 -0.693 -3.098", "H 0.935 1.143 -0.697", "H 0.250 -2.578 -1.436", "H 1.761 -2.888 -2.012", "H 0.001 1.985 2.422", "H -2.947 3.506 -0.824", "H 1.066 -2.380 1.672", "H 2.372 -3.184 1.476", "H -0.308 3.514 2.499", "H 1.558 -2.248 -0.477", "H -0.134 2.596 0.633", "H 0.121 -0.176 3.163"], "held point 1": ["O -1.363 -0.955 -1.925", "Si -2.215 -0.788 -0.537", "O -3.767 -1.166 -0.944", "O -2.087 0.754 0.036", "N -1.725 -1.791 0.739", "Si 1.638 -2.274 1.106", "F 3.133 -2.604 1.523", "F 0.872 -3.653 1.068", "F 1.051 -1.382 2.270", "O 3.361 -0.726 -1.909", "P 2.138 -0.215 -1.033", "O 2.597 0.694 0.067", "O 1.075 0.234 -1.981", "O 1.594 -1.580 -0.332", "O 0.993 2.485 0.913", "O -0.370 2.411 -1.296", "O -0.787 1.365 2.360", "H -0.447 -0.583 -1.957", "H -4.106 -0.841 -1.792", "H -1.602 1.416 -0.513", "H -1.933 -2.786 0.737", "H 4.164 -0.950 -1.406", "H 1.671 1.760 0.640", "H 0.181 1.702 -1.715", "H 0.457 2.638 0.066", "H 0.323 2.056 1.573", "H -0.503 3.107 -1.957", "H -1.664 -1.426 1.686", "H -1.298 1.990 2.898", "H -1.381 1.104 1.614"]}, "notes_on_the_results": {"doubts": ["For saddle 1: the surface is so flat that the vibrations don't confirm it as a saddle.", "Another path's highest level is nearly as low, and its barrier differs by over 10 kJ/mol. Which of the two is taken is uncertain."]}, "run_times": ["search by a learned potential (OrbMol-v2) plus a model of solvation (30 atoms): 983 s on 32 vCPUs (AMD EPYC).", "convergence of saddles, with the descents to their ends, by B3LYP-D4 in C-PCM water, in PySCF, 12 runs (30 atoms): 695 to 3,836 s each on 16 vCPUs (AMD EPYC, Intel Xeon).", "relaxation of the lowest candidates by B3LYP-D4 in C-PCM water, in PySCF, 10 runs (30 atoms): 47 to 938 s each on 16 vCPUs (AMD EPYC, Intel Xeon).", "vibrations by B3LYP-D4 in C-PCM water, in PySCF, 13 runs (30 atoms): 868 to 1,715 s each on 32 vCPUs (AMD EPYC, Intel Xeon).", "def2-TZVPD single points in PySCF, in four functionals in SMD water, and in ωB97M-V also in C-PCM and a vacuum, 14 runs (30 atoms): 975 to 1,470 s each on 8 vCPUs (AMD EPYC, Intel Xeon).", "search by a learned potential (OrbMol-v2) plus a model of solvation, 4 runs (11 to 17 atoms): 78 to 428 s each on 16 vCPUs (AMD EPYC, Intel Xeon).", "relaxation of the lowest candidates by B3LYP-D4 in C-PCM water, in PySCF, 6 runs (8 to 17 atoms): 66 to 437 s each on 4 vCPUs (AMD EPYC, Intel Xeon).", "vibrations by B3LYP-D4 in C-PCM water, in PySCF, 4 runs (11 to 17 atoms): 85 to 213 s each on 16 vCPUs (AMD EPYC).", "def2-TZVPD single points in PySCF, in four functionals in SMD water, and in ωB97M-V also in C-PCM and a vacuum, 6 runs (8 to 17 atoms): 85 to 293 s each on 4 vCPUs (AMD EPYC, Intel Xeon).", "search by a learned potential (OrbMol-v2) plus a model of solvation, 2 runs (8 to 10 atoms): 161 to 237 s each on 4 vCPUs (AMD EPYC).", "vibrations by B3LYP-D4 in C-PCM water, in PySCF, 2 runs (8 to 10 atoms): 79 to 106 s each on 4 vCPUs (AMD EPYC)."]}